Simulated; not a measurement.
{"formula": "H10B2N2", "space_group": "Pc", "property": "band gap", "method": {"name": "HSE06, without phonons or spin–orbit coupling, but for the values that name the coupling", "program": "dft", "known_error": "In our tests on crystals of molecules or rare-gas atoms, HSE06's gap was 2 to 4.6 eV narrower than our G₀W₀'s and 3.8 narrower than one measured band gap, though 0.3 above one edge of absorption."}, "notes": ["HSE06's band edges were sought on its k-mesh, at points where the ground state's bands lie at or near their edges, and where its own levels pointed to a narrower gap. So a place that symmetry doesn't fix is usually taken from those bands, and is only rough.", "Coordinates of k are in the reciprocal axes of the conventional cell."], "values": {"band_gap_eV": 7.5, "gap_type": "indirect, but nearly direct", "valence_top_at": "zone-boundary point k = (0.5, 0, 0)", "conduction_bottom_at": "near k = (0.53, 0, −0.2)", "least_direct_gap_eV": 7.52, "least_direct_gap_at": "zone-boundary point k = (0.5, 0, 0)", "band_gap_with_spin_orbit_eV": 7.5}, "structure": {"cell": {"a": 7.271, "b": 4.363, "c": 7.452, "beta": 121.55}, "sites": [["N", "2a", 0, 0.2549, 0], ["N", "2a", 0.4086, 0.2564, 0.2734], ["H", "2a", 0.023, 0.1847, 0.8824], ["H", "2a", 0.1471, 0.2499, 0.3541], ["H", "2a", 0.1825, 0.1351, 0.7266], ["H", "2a", 0.4128, 0.4896, 0.2652], ["H", "2a", 0.4414, 0.1767, 0.164], ["H", "2a", 0.5704, 0.2559, 0.6325], ["H", "2a", 0.6054, 0.128, 1.0057], ["H", "2a", 0.7711, 0.2508, 0.5256], ["H", "2a", 0.8546, 0.1674, 0.967], ["H", "2a", 0.9817, 0.4871, 0.9885], ["B", "2a", 0.1851, 0.144, 0.2262], ["B", "2a", 0.6008, 0.1526, 0.4984]], "relaxed_in": "r²SCAN+rVV10", "starting_structure": "a calculated one from the Materials Cloud three-dimensional crystals database, as copied in the data set Massive Atomic Diversity"}, "ground_state": {"method": "r²SCAN+rVV10", "program": "dft", "energy_above_hull_meV_per_atom": 50, "band_gap_eV": 6.53, "magnetic_order": "none"}, "notes_on_the_results": {"notes": ["At their nearest, the two edges' k-points lie 0.18 Å⁻¹ apart.", "Spin–orbit coupling doesn't change the gap in r²SCAN on this structure, and so is taken not to change HSE06's."]}, "run_times": {"this_property": ["HSE06 single point with band energies (28 atoms, 30 k-points, bands at 7 k-points): 12 s on 16 vCPUs (AMD EPYC).", "r²SCAN single point (28 atoms, 48 k-points): 9 s on 4 vCPUs (AMD EPYC).", "r²SCAN single point (28 atoms, 180 k-points): 9 s on 16 vCPUs (AMD EPYC).", "r²SCAN single point with band energies (28 atoms, 48 k-points, bands at 126 k-points): 11 s on 16 vCPUs (AMD EPYC).", "r²SCAN single point with band energies, 2 runs (28 atoms, 48 k-points): 10 s (bands at 10 k-points) and 11 s (bands at 18 k-points) on 4 vCPUs (AMD EPYC).", "r²SCAN+SOC single point with band energies (28 atoms, 48 k-points, with a search for the band edges over many further k-points): 34 s on 16 vCPUs (AMD EPYC).", "Together these used 20 vCPU-minutes.", "Of these, the runs added for a study of the band edges with spin–orbit coupling (methods run: r²SCAN, r²SCAN+SOC) used 16 vCPU-minutes.", "A calculation may also rest on runs that weren't added for it."]}}